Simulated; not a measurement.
{"formula": "YOF", "space_group": "P4/nmm", "property": "thermal expansion", "method": {"name": "the quasi-harmonic approximation to first order (Grüneisen's relation), by finite displacements in r²SCAN", "program": "The DFT code for the forces and stresses, with our own scripts for the phonons and their sums", "known_error": "In our test of r²SCAN on 31 insulators without moments, mostly simple and all bonded in three dimensions, the mean coefficient near 300 K was typically 9% from the measured one, and nine in ten were within 20%, while the seven whose axes were compared, all uniaxial, were typically 1 × 10⁻⁶/K off along an axis and 4 at worst, which a crystal that expands more may exceed."}, "notes": ["The phonons are frozen waves at 2 special wavevectors, in supercells of up to 24 atoms, with the crystal pulled and pushed by up to 0.8%.", "The modes and the stiffness are kept as at 0 K, so above 300 K a real crystal's coefficient usually rises further than these do.", "The full quasi-harmonic approximation, which lets the crystal soften as it swells, tends to overshoot in insulators. Here the full approximation takes each frequency as a straight line in the strain. In our test on seven cubic crystals, a fifth to a third of its rise over the first-order value came from that simplification.", "The listed modes are at the volume of 0 K, and their Grüneisen parameters are for pressure from all sides. A single mode's is less sure than a group's, above all at a low frequency.", "Left out are defects, melting and other changes of phase, and any anharmonicity beyond the modes' shift with strain.", "A mean coefficient is over the directions, and at one temperature unless a range is named. The bulk moduli are Reuss's bound. Those at 0 and 300 K are the static lattice's at those temperatures' volumes, so they have only the softening that comes from swelling. The modes are grouped by frequency, and their Grüneisen parameters are weighted by heat capacity. Those, the thermal pressures and any compliances are at the volume of 0 K with zero-point motion, and the mean coefficient is the thermal pressure over three times the modulus there.", "Wavevectors q are in the reciprocal axes of the conventional cell.", "The remaining notes are on the crystal's structure and ground state.", "A real form can lie above another if it is made at high pressure or temperature. DFT can also misrank two forms, as r²SCAN puts rutile above anatase, and hcp Co above bcc.", "The gap in r²SCAN is typically 20 to 30% too narrow, by our tests."], "caution": "Some of these results are doubtful; see the notes after them.", "values": {"mean_linear_expansion_at_300_K_1e-6_per_K": 13.0, "expansion_by_axis_at_300_K_1e-6_per_K": {"a": 12.7, "b": 12.7, "c": 13.8}, "thermal_pressure_by_axis_at_300_K_MPa_per_K": {"a": 5.2, "b": 5.2, "c": 5.0}, "compliances_at_0_K_per_TPa": {"S11 + S12": 3.15, "S13": -0.77, "S33": 4.36}, "mean_linear_expansion_by_temperature_1e-6_per_K": {"100 K": 6.7, "200 K": 11.3, "300 K": 13.0, "400 K": 13.8, "500 K": 14.2, "700 K": 14.5, "1000 K": 14.7, "1300 K": null}, "mean_linear_expansion_from_300_to_1000_K_1e-6_per_K": 14.3, "fully_quasi_harmonic_expansion_at_300_K_1e-6_per_K": 14.1, "mean_gruneisen_parameter_at_300_K": 2.01, "mean_frequency_by_third_of_the_modes_cm-1": {"lowest": 143, "middle": 268, "highest": 476}, "gruneisen_parameter_by_third_of_the_modes": {"lowest": 2.6, "middle": 2.0, "highest": 1.2}, "part_of_mean_expansion_by_third_of_the_modes_1e-6_per_K": {"lowest": 6.4, "middle": 4.4, "highest": 2.1}, "thermal_pressure_at_300_K_MPa_per_K": 5.2, "zero_point_swelling_percent_of_volume": 0.8, "volume_at_300_K_Å3_per_atom": 13.55, "density_at_300_K_g_per_cm3": 5.06, "static_bulk_modulus_GPa": 136, "bulk_modulus_at_0_K_GPa": 132, "bulk_modulus_at_300_K_GPa": 128, "heat_capacity_at_constant_pressure_at_300_K_J_per_K_mol_atoms": 21.2, "specific_heat_at_300_K_J_per_g_K": 0.513, "calculated_wavevectors": [{"at": "q = (1/4, 0, 1/4)", "percent_of_zone": 50.0, "modes_as_cm-1_and_gruneisen_parameter": [[92, 1.1], [95, 1.2], [133, 3.0], [146, 1.6], [168, 4.1], [171, 2.67], [208, 2.86], [228, 1.96], [264, 1.64], [281, 1.85], [289, 2.39], [297, 1.43], [388, 1.61], [407, 1.35], [499, 1.06], [514, 1.21], [537, 1.0], [580, 0.97]]}, {"at": "q = (1/2, 1/4, 1/4)", "percent_of_zone": 50.0, "modes_as_cm-1_and_gruneisen_parameter": [[129, 3.1], [129, 3.1], [144, 4.3], [144, 4.3], [183, 1.31], [183, 1.31], [237, 2.58], [237, 2.58], [275, 1.64], [275, 1.64], [312, 1.4], [312, 1.4], [369, 1.53], [369, 1.53], [422, 1.24], [422, 1.24], [600, 0.97], [600, 0.97]]}]}, "measured": ["Measured on YOF (rhombohedral, R-3m): density 5.23 g/cm³ (powder, X-ray density, X-ray diffraction).", "Measured on YOF (phase not stated): density 5.18 g/cm³.", "Measured on YOF (R-3m): volume 13.10 Å³/atom (diffraction)."], "structure": {"origin_choice": 2, "cell": {"a": 3.833, "c": 5.45}, "sites": [["Y", "2c", 0.25, 0.25, 0.2113], ["O", "2a", 0.75, 0.25, 0], ["F", "2b", 0.75, 0.25, 0.5]], "relaxed_in": "r²SCAN", "starting_structure": "a calculated one from the Materials Project"}, "ground_state": {"method": "r²SCAN", "program": "dft", "energy_above_hull_meV_per_atom": 17, "magnetic_order": "none"}, "notes_on_the_results": {"notes": ["As a check, a set that samples the zone more coarsely (one special wavevector, in a supercell of 24 atoms) gives a mean coefficient of 14.2 × 10⁻⁶/K and a mean Grüneisen parameter of 2.19. Along an axis the two sets' coefficients differ by up to 1.7 × 10⁻⁶/K. Both sets were chosen by the learned potentials PET-OMAD and PET-MAD, which give 16.3 and 12.0 × 10⁻⁶/K for the mean coefficient, on structures that the potentials relaxed and DFT didn't.", "By 1300 K its length along an axis has changed by over 1.7%, beyond which this first-order theory isn't trusted. At face value, and if the crystal stays solid, its mean coefficient is 14.8 × 10⁻⁶/K at 1300 K, which isn't counted as a result.", "In the coarser set of wavevectors, the Grüneisen parameters of the groups of modes differ by up to 0.53, and their mean frequencies by up to 4%.", "No mode at these wavevectors has a negative Grüneisen parameter.", "In DFT the crystal has no imaginary mode at the wavevectors that were calculated for these numbers, near the volume that zero-point motion gives it. It is stable throughout the zone in the learned potentials PET-OMAD and PET-MAD, on structures that the potentials relaxed and DFT didn't.", "A separate calculation of its harmonic spectrum, by frozen waves, found no imaginary mode at its own wavevectors.", "The remaining notes are on the crystal's structure and ground state.", "The crystal lies 17 meV per atom above another structure of this formula, a measured one (COD 2106385) in space group R-3m."]}, "run_times": {"this_property": ["The learned potential PET-OMAD, relaxation, and quasi-harmonic phonons in supercells (6-atom unit cell): 60 s on 4 vCPUs (AMD EPYC).", "The learned potential PET-MAD, relaxation, and quasi-harmonic phonons in supercells (6-atom unit cell): 90 s on 4 vCPUs (AMD EPYC).", "The learned potential PET-OMat, relaxation, and quasi-harmonic phonons in supercells (6-atom unit cell): 69 s on 4 vCPUs (AMD EPYC).", "r²SCAN single point, 68 runs: from 5 s (6 atoms, 256 k-points) to 32 s (24 atoms, 36 k-points) on 4 vCPUs (AMD EPYC), summing to 26 min.", "Together these used 2.0 vCPU-hours."]}}